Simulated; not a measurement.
{"formula": "MoTe2", "space_group": "R3m", "property": "Seebeck coefficient against doping and temperature", "of": {"carriers": "electrons"}, "method": {"name": "Boltzmann equation at a constant relaxation time, on r²SCAN's bands with spin–orbit coupling and without rVV10", "program": "The DFT code and BoltzTraP2 26.3.1", "known_error": "In our tests on 18 doped crystals with gaps under 1 eV in r²SCAN, it missed 76 measured coefficients by 24 μV/K in the median, and nine in ten by under 100."}, "notes": ["BoltzTraP2 interpolated the bands from 354 k-points that symmetry leaves distinct, and misses further points near the edges by about 1 meV.", "Each mass is that of one parabolic band with as many electrons and the same conductivity or Seebeck coefficient. Those are of the electrons alone, and count the undoped crystal's own among them.", "The values without an axis are for grains of all orientations side by side.", "While one sign of carrier conducts, the coefficient depends on how the relaxation time changes with energy, and not on its length. The second set of values has scattering in proportion to the density of states, which in doped crystals missed measurements by more, nearly always falling short, and sometimes had the wrong sign.", "Doping only moves the Fermi level in the static crystal's bands, which is crude at 10²¹ per cm³. Phonon drag and polarons are left out, and whether the crystal can be so doped or so heated isn't calculated.", "The remaining notes are on the crystal's structure and ground state.", "Without spin–orbit coupling, a narrow gap in r²SCAN+rVV10 of a compound of Sb, Te, Hg or Tl can be too wide as well as too narrow."], "caution": "Some of these results are doubtful; see the notes after them.", "values": {"net_doping_per_cm3": [1e+18, 1e+19, 1e+20, 1e+21], "seebeck_coefficient_microvolt_per_K": {"300 K": [-628, -430, -242, -88], "600 K": [-722, -526, -330, -148], "900 K": [-310, -549, -378, -187]}, "seebeck_coefficient_with_scattering_by_density_of_states_microvolt_per_K": {"300 K": [-531, -336, -160, -48], "600 K": [-647, -452, -259, -94], "900 K": [-153, -474, -315, -132]}, "seebeck_coefficient_by_axis_microvolt_per_K": {"a": {"300 K": [-636, -438, -248, -86], "600 K": [-721, -525, -328, -142], "900 K": [-236, -538, -373, -181]}, "c": {"300 K": [-610, -413, -228, -93], "600 K": [-726, -529, -335, -161], "900 K": [-528, -574, -389, -200]}}, "conductivity_over_relaxation_time_1e18_per_ohm_m_s": {"300 K": [0.041, 0.41, 4.0, 34], "600 K": [0.033, 0.33, 3.3, 29], "900 K": [0.082, 0.28, 2.7, 24]}, "conductivity_over_relaxation_time_by_axis_1e18_per_ohm_m_s": {"a": {"300 K": [0.042, 0.42, 4.2, 37], "600 K": [0.036, 0.35, 3.5, 31], "900 K": [0.092, 0.3, 2.8, 25]}, "c": {"300 K": [0.038, 0.38, 3.5, 27], "600 K": [0.029, 0.29, 2.9, 25], "900 K": [0.062, 0.25, 2.4, 23]}}, "undoped_seebeck_coefficient_microvolt_per_K": {"600 K": -244, "900 K": -141}, "undoped_seebeck_coefficient_with_scattering_by_density_of_states_microvolt_per_K": {"600 K": 6, "900 K": 14}, "undoped_seebeck_coefficient_by_axis_microvolt_per_K": {"a": {"600 K": -156, "900 K": -55}, "c": {"600 K": -525, "900 K": -431}}, "undoped_conductivity_over_relaxation_time_1e18_per_ohm_m_s": {"600 K": 0.0021, "900 K": 0.074}, "undoped_conductivity_over_relaxation_time_by_axis_1e18_per_ohm_m_s": {"a": {"600 K": 0.0024, "900 K": 0.086}, "c": {"600 K": 0.0015, "900 K": 0.051}}, "undoped_carriers_of_each_sign_per_cm3": {"600 K": 3.9e+16, "900 K": 1.6e+18}, "fermi_level_above_the_conduction_band_bottom_eV": {"300 K": [-0.11, -0.05, 0.01, 0.12], "600 K": [-0.3, -0.18, -0.06, 0.09], "900 K": [-0.45, -0.33, -0.15, 0.05]}, "conductivity_mass_in_electron_masses": {"300 K": [0.69, 0.69, 0.71, 0.84], "600 K": [0.85, 0.85, 0.86, 0.98], "900 K": [1.0, 1.0, 1.1, 1.2]}, "seebeck_mass_in_electron_masses": {"300 K": [2.8, 2.8, 2.9, 3.1], "600 K": [3.0, 3.0, 3.0, 3.0], "900 K": [2.9, 2.9, 2.9, 2.9]}, "highest_power_factor_over_relaxation_time_1e10_W_per_m_K2_s": {"300 K": 30, "600 K": 64, "900 K": 85}, "doping_at_that_power_factor_per_cm3": {"300 K": 4e+20, "600 K": 8e+20, "900 K": 1e+21}, "seebeck_coefficient_at_that_power_factor_microvolt_per_K": {"300 K": -141, "600 K": -164, "900 K": -187}, "gap_of_these_bands_eV": 0.91}, "structure": {"cell": {"a": 3.546, "c": 21.336}, "sites": [["Mo", "3a", 0, 0, 0], ["Te", "3a", 0, 0, 0.2494], ["Te", "3a", 0, 0, 0.4174]], "relaxed_in": "r²SCAN+rVV10", "starting_structure": "a calculated one from the Alexandria database"}, "ground_state": {"method": "r²SCAN+rVV10", "program": "dft", "energy_above_hull_meV_per_atom": 0, "magnetic_order": "none"}, "notes_on_the_results": {"notes": ["The undoped crystal's own electrons and holes change the coefficient by 10 μV/K or more up to 10¹⁹ per cm³ at 900 K, and the second set's often at heavier doping and lower temperature too. Those values hang on the gap, and on giving electrons and holes the same relaxation time. r²SCAN usually makes a gap too narrow. HSE06 gives these bands a gap of 1.18 eV.", "The bands have a gap of 0.91 eV, against a gap of 0.94 eV without spin–orbit coupling.", "Within 0.3 eV of their bottom, the conduction bands have minima at a point near k = (0.21, 0.21, 0) (6 valleys), at a point near k = (0.33, 0.32, 0.38) (2 valleys, with one spin, 0.04 eV higher) and at a point near k = (0.33, 0.33, 0.41) (2 valleys, with one spin, 0.08 eV higher). Here k is in the reciprocal axes of the conventional cell. Valleys with a barrier of under 15 meV between them count as one. Where the coupling parts the spins, a valley that is named for a point may lie beside it.", "The undoped values hang on the gap, and the coefficient above all on the assumption that electrons and holes have the same relaxation time. At 600 and 900 K the two sets disagree even in its sign, so the bands alone don't settle it. At 600 K they hold only for a perfect crystal, since a real one's defects can outnumber so few carriers. At 300 K the gap is too wide for the sums to give them.", "The highest power factor is sought among the dopings of 10¹⁷ to 10²¹ per cm³ that give the coefficient the carriers' own sign, and leave the Fermi level within 0.5 eV of the gap. At 900 K it is still rising at one of those limits."]}, "run_times": {"this_property": ["r²SCAN single point, 2 runs (3 atoms): 6 s (196 k-points) and 7 s (578 k-points) on 4 vCPUs (AMD EPYC).", "r²SCAN single point with band energies, 2 runs (3 atoms, 196 k-points): 7 s (bands at 95 k-points) and 7 s (bands at 25 k-points) on 4 vCPUs (AMD EPYC).", "r²SCAN+SOC single point with band energies, 2 runs (3 atoms, 196 k-points): 19 s (bands at 66 k-points) and 21 s (bands at 109 k-points) on 4 vCPUs (AMD EPYC).", "r²SCAN+SOC single point with band energies (3 atoms, 196 k-points, bands at 211 k-points): 8 s on 16 vCPUs (AMD EPYC).", "BoltzTraP2, band interpolation and Boltzmann transport (3 atoms, 12 bands, 354 irreducible k-points): 11 s on 4 vCPUs (Intel Xeon).", "BoltzTraP2, band interpolation and search for valleys (3 atoms, 12 bands, 354 irreducible k-points): 4 s on 4 vCPUs (Intel Xeon).", "Together these used 7.6 vCPU-minutes."]}}